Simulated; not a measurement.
{"formula": "La2IrSn", "space_group": "P2_1/m", "property": "electric field gradients and quadrupole couplings", "method": {"name": "r²SCAN", "program": "dft", "known_error": "These runs use's own PAW data, which differ from the ground state's."}, "notes": ["The gradients are for atoms at rest. Vzz is the tensor's principal value of largest size. A coupling is the size of eQVzz/h, for the isotope's tabulated quadrupole moment Q (Stone, IAEA, INDC(NDS)-0833, 2021). A site's number counts its element's sites in the structure's order.", "Spin–orbit coupling is left out, which can move the gradients at and beside Ir and Sn. In our tests it moved some heavy elements' by next to nothing, and Bi's in Bi₂Se₃ by over half."], "caution": "Some of these results are doubtful; see the notes after them.", "values": {"sites": {"La1": {"Vzz_1e21_V_per_m2": -5.02, "asymmetry": 0.21, "isotope": "139La", "quadrupole_coupling_size_MHz": 25.0, "highest_NQR_line_MHz": 5.33}, "La2": {"Vzz_1e21_V_per_m2": 4.48, "asymmetry": 0.48, "isotope": "139La", "quadrupole_coupling_size_MHz": 22.3, "highest_NQR_line_MHz": 4.67}, "Ir": {"Vzz_1e21_V_per_m2": -35.8, "asymmetry": 0.73, "Vzz_axis": "towards a neighbouring La", "isotope": "191Ir", "quadrupole_coupling_size_MHz": 707, "highest_NQR_line_MHz": 384}, "Sn": {"Vzz_1e21_V_per_m2": 19.4, "asymmetry": 0.45}}}, "structure": {"cell": {"a": 6.552, "b": 4.068, "c": 9.227, "beta": 109.94}, "sites": [["La", "2e", 0.1711, 0.25, 0.3888], ["La", "2e", 0.74, 0.25, 0.9597], ["Ir", "2e", 0.109, 0.25, 0.8006], ["Sn", "2e", 0.6409, 0.25, 0.2947]], "relaxed_in": "r²SCAN", "starting_structure": "a guess, made by putting other elements into a known structure and scaling its cell"}, "ground_state": {"method": "r²SCAN", "program": "dft", "energy_above_hull_meV_per_atom": 49, "magnetic_order": "none"}, "notes_on_the_results": {"notes": ["By Löwdin's projections in the DFT code, Ir's d orbitals hold 8.08 electrons, and dxy + dx²−y² − (dxz + dyz)/2 − dz² is +0.03, with z along the axis of Vzz. These counts move charge from anions to cations, so they compare only between sites with like neighbours, and to about 0.03 electron. A positive imbalance makes Vzz more positive, but uneven p orbitals, which aren't counted, often outweigh it.", "The gradient at Ir is less sure than the known error says.", "At La1, La2 and Sn, a coarser mesh of k-points may change the gradient by up to a quarter, or by 0.04 × 10²¹ V/m² where it is small."]}, "run_times": {"this_property": ["r²SCAN single point with electric field gradients (8 atoms, 1,760 k-points): 62 s on 16 vCPUs (Intel Xeon).", "r²SCAN single point with electric field gradients on a coarser k-mesh as a check (8 atoms, 864 k-points): 3.5 min on 4 vCPUs (Intel Xeon).", "r²SCAN single point (8 atoms, 378 k-points): 8 s on 16 vCPUs (AMD EPYC).", "Together these used 33 vCPU-minutes."]}}